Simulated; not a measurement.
{"formula": "Sr4GeP4", "space_group": "P-43n", "property": "orbital make-up of the electronic states", "method": {"name": "r²SCAN+rVV10, with Löwdin's projections of the states", "program": "our DFT code", "known_error": "In our tests on 61 crystals, our DFT code and VASP agreed within 0.05 eV on a centre and 1 point on a share nine times in ten, but another choice of orbitals often changes a share by 10 to 60% of itself, and typically moves a centre by 0.1 eV, or by 0.3 for an early metal's d and 0.7 for a metal's p."}, "notes": ["Our DFT code projects the states on free atoms' orbitals, made orthogonal by Löwdin's method, and our own script averages over energy, so counts and shares are approximate.", "A shell's centre is the mean energy of the middle 80% of its filled states, over all its element's atoms, and its marks are the means around their 10% and 90% points. Its count includes its share of the bonds, so a formally empty shell has one too.", "Energies are from the valence-band top, and states are counted down to −17 eV. A shell may have gaps between its marks, so its centre is a mean and needn't be a level. Weight in a distant band can pull a mark far out, and the centre too.", "The shares of the highest filled and the lowest empty state are means over any states that are degenerate with them. Those within 0.3 eV can differ, since a flatter band nearby can outweigh that state.", "The rest of the states lies in shells that aren't named, such as most elements' outer s, or in no orbital, as between the atoms. Most metals' empty p shells aren't projected on, so their neighbours' counts and shares take in part of that weight.", "The empty d shell of Sr is projected on for the shares, and not for the counts.", "The d shell of Sr is wide enough to take in part of the neighbours' states, so its weight in the filled states can be too high.", "The remaining notes are on the crystal's structure and ground state.", "The gap in r²SCAN+rVV10 is typically 20 to 30% too narrow, by our tests."], "values": {"filled_shells": {"Ge 4s": {"electrons_per_atom": 1.2, "centre_eV": -9.67, "lower_mark_eV": -11.6, "upper_mark_eV": -6.1}, "Ge 4p": {"electrons_per_atom": 2.6, "centre_eV": null, "lower_mark_eV": null, "upper_mark_eV": -2.7}, "P 3p": {"electrons_per_atom": 4.5, "centre_eV": -1.4, "lower_mark_eV": -3.6, "upper_mark_eV": -0.4}}, "shares_within_0.3_eV_of_the_valence_band_top_percent": {"P 3p": 86, "Sr 4d": 11, "the rest": 3}, "shares_within_0.3_eV_of_the_conduction_band_bottom_percent": {"Sr 4d": 56, "P 3p": 24, "Ge 4s": 8, "Ge 4p": 2, "the rest": 10}, "shares_of_the_highest_filled_state_percent": {"P 3p": 92, "Sr 4d": 5, "the rest": 3}, "shares_of_the_lowest_empty_state_percent": {"Sr 4d": 60, "P 3p": 24, "Ge 4s": 7, "Ge 4p": 1, "the rest": 8}}, "structure": {"cell": {"a": 12.484}, "sites": [["Sr", "8e", 0.145, 0.145, 0.145], ["Sr", "24i", 0.096, 0.3553, 0.8674], ["Ge", "2a", 0, 0, 0], ["Ge", "6c", 0.25, 0.5, 0], ["P", "8e", 0.3915, 0.3915, 0.3915], ["P", "24i", 0.1067, 0.3524, 0.6173]], "relaxed_in": "r²SCAN+rVV10", "starting_structure": "a calculated one from the Materials Project"}, "ground_state": {"method": "r²SCAN+rVV10", "program": "our DFT code", "energy_above_hull_meV_per_atom": 0, "magnetic_order": "none"}, "notes_on_the_results": {"notes": ["Part of Ge 4p lies far down, among the s bands, which pull its lower mark down to −9.3 eV, and can pull its centre too, which comes out at −5.09 eV, so neither is given as a value."]}, "run_times": {"this_property": ["Our DFT code, r²SCAN+rVV10 single point with density of states, 2 runs (72 atoms, 3×3×3 k-mesh, 5×5×5 k-mesh for the density of states): 7.5 to 7.6 min each on 16 vCPUs (AMD EPYC).", "Of these, the runs added for the analysis of the shells (methods run: r²SCAN+rVV10) used 2.0 vCPU-hours.", "Of these, the runs added for the analysis of the band edges (methods run: r²SCAN+rVV10) used 2.0 vCPU-hours.", "A calculation may also rest on runs that weren't added for it."]}}